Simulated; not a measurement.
{"material": "amorphous Si₅₇Ca₂₂Al₂₁ oxynitride with 21% N", "nominal_atomic_percent": {"Al": 8.35, "Ca": 8.74, "N": 12.65, "O": 47.6, "Si": 22.66}, "how_its_cells_were_made": "The learned potential PET-MAD-S 1.6 cooled 6 melts of about 100 atoms (starting temperature 3900 to 4200 K) at 85 to 93 K/ps, with its pressure corrected to DFT's, to 45% of their starting temperature, and then to 300 K in a few ps. VASP, in r²SCAN+rVV10 without spin, then relaxed each glass's atoms and volume at 0 K. Springs kept the hot anions from pairing. So fast a quench leaves more disorder than a real glass has, and the composition may really crystallise or unmix.", "cell": "Number 4 of 6. One cell's values scatter about the glass's.", "atoms_in_the_cell": {"Al": 8, "Ca": 9, "N": 12, "O": 47, "Si": 22}, "structure": {"method": "A learned potential's quench, last relaxed in r²SCAN+rVV10 by our DFT code.", "cubic_cell_side_angstrom": 10.834, "positions_angstrom": {"Al": [[5.58, 10.14, 9.67], [7.23, 4.39, 9.05], [9.03, 10.38, 5.93], [0.36, 4.01, 0.92], [3.38, 3.41, 2.33], [4.68, 9.2, 1.57], [4.2, 1.04, 3.09], [6.49, 9.87, 3.85]], "Ca": [[4.44, 10.14, 6.42], [1.24, 8.89, 5.19], [0.52, 8.12, 8.52], [8.47, 2.14, 0.11], [2.1, 7.07, 1.23], [9.45, 0.42, 2.83], [1.74, 2.46, 5.49], [4.42, 4.65, 5.02], [4.14, 7.14, 8.26]], "N": [[8.36, 5.0, 7.7], [7.74, 0.14, 4.63], [5.95, 1.01, 6.77], [3.71, 5.08, 2.64], [2.36, 9.87, 8.59], [4.29, 9.44, 10.66], [2.58, 0.98, 10.73], [5.79, 6.23, 6.46], [0.49, 5.49, 7.86], [5.17, 1.07, 9.57], [8.03, 6.93, 5.5], [9.28, 1.33, 6.56]], "O": [[0.17, 9.84, 6.96], [0.84, 1.37, 7.89], [1.8, 9.36, 0.52], [7.07, 2.68, 8.76], [8.89, 10.74, 0.76], [2.3, 7.29, 6.71], [3.42, 10.37, 2.43], [1.36, 8.77, 2.99], [0.04, 6.86, 5.68], [4.1, 7.68, 2.15], [10.74, 1.77, 4.37], [7.47, 7.3, 8.33], [0.34, 5.87, 1.3], [9.85, 8.83, 9.83], [7.02, 4.38, 2.56], [3.36, 2.4, 3.82], [6.2, 9.65, 2.2], [4.01, 3.38, 10.33], [9.89, 3.11, 8.64], [0.98, 0.48, 2.04], [8.17, 9.5, 7.12], [2.14, 4.83, 5.61], [4.62, 3.05, 7.76], [5.86, 8.66, 4.98], [5.6, 9.14, 8.14], [1.15, 4.31, 10.22], [3.06, 4.98, 8.45], [10.42, 3.72, 6.18], [9.37, 0.61, 9.21], [2.35, 0.12, 6.07], [8.44, 6.33, 1.36], [2.03, 6.84, 9.75], [1.82, 3.02, 1.62], [6.23, 2.6, 4.35], [8.58, 3.31, 4.51], [4.45, 1.99, 1.54], [5.59, 5.13, 9.06], [9.71, 9.01, 4.77], [5.75, 6.37, 3.76], [7.38, 9.72, 9.65], [9.75, 4.13, 2.02], [7.59, 4.34, 10.76], [7.87, 1.93, 2.27], [9.8, 6.64, 3.45], [10.74, 2.23, 0.41], [5.84, 6.09, 1.09], [5.2, 0.3, 4.33]], "Si": [[9.95, 4.4, 7.62], [6.47, 1.17, 5.2], [9.77, 5.77, 2.1], [1.85, 9.94, 2.05], [9.68, 2.48, 5.36], [9.02, 10.11, 10.16], [1.31, 1.62, 0.87], [7.23, 5.26, 1.2], [7.25, 8.88, 8.19], [1.46, 10.73, 7.45], [9.53, 7.37, 4.85], [1.61, 5.38, 9.18], [4.11, 1.79, 10.7], [7.46, 6.27, 7.02], [4.84, 6.25, 2.39], [5.79, 1.9, 8.15], [7.5, 3.04, 3.33], [6.32, 7.1, 5.1], [1.33, 6.0, 6.37], [4.34, 4.13, 8.93], [10.02, 1.57, 8.06], [2.77, 10.11, 10.19]]}}, "density": {"method": "The volume that VASP's r²SCAN+rVV10 gave after the learned potential's quench.", "known_error": "It was 4% from the measured density (root mean square) in 45 oxide glasses and dense films.", "g_per_cm3": 2.76}, "thermal_conductivity": {"method": "Calculated by the harmonic theory of Allen and Feldman, in r²SCAN+rVV10 without spin, by our plane-wave PAW DFT code. That relaxed the cell's atoms again at its volume, to 0.003 eV/Å, and found its force constants by perturbation theory, at 500 eV and Γ. They were interpolated to 4×4×4 wavevectors, with the long-ranged forces of the Born charges. A mode's diffusivity sums its couplings to the others by the heat flux, and we gave that sum's delta function a Gaussian's standard deviation of 1.5 meV, which is four spacings of the lower half of the modes. The modes have Bose–Einstein statistics, and the structure is frozen at every temperature. Anharmonicity, the long free paths of sound waves, any electrons' heat and a film's interfaces are left out.", "known_error": "It usually reads low, and it failed its check on films. For about 55 bulk oxide glasses at room temperature, it gave a median 0.8 of the measured value, and 0.65 to 1.1 for eight in ten. About a quarter of those were measured as diffusivities, which we multiplied by our own heat capacities. For 19 oxide and nitride films the median was 0.8 too, but that range was 0.5 to 1.6, and it predicted the changes between one laboratory's films no better than assuming none. In–Zn and In–Ga–Zn oxides read 0.45 to 0.75, and no oxide of Hf or Zr could be checked. Other temperatures are nearly unchecked, and the cold values can be much lower still, as Si₃N₄'s was at 100 K.", "at_300_k_w_per_m_k": 0.921, "along_x_y_and_z_at_300_k_w_per_m_k": [0.848, 0.942, 0.975], "by_temperature_w_per_m_k": {"100 K": 0.441, "150 K": 0.627, "200 K": 0.758, "250 K": 0.852, "300 K": 0.921, "400 K": 1.01, "500 K": 1.07, "600 K": 1.1}}, "dielectric_response": {"method": "Perturbation theory in r²SCAN+rVV10 by our DFT code, on a shifted 2×2×2 mesh, with the ions' part from the harmonic modes at Γ. One soft mode can dominate that part in a cell.", "known_error": "These weren't themselves checked against measurements. In 356 oxide cells both constants were a median 2% above those of a method in VASP, whose static constant erred by about 25% against measured oxides. That one was 1.6 to 1.8 times too high for five of nine films with much La or Zr, and only 0.4 to 0.6 of the four highest measured constants, those of Nb₂O₅, SrTa₂O₆, LaLuO₃ and a bismuth borate.", "electronic_dielectric_constant": 2.82, "static_dielectric_constant": 7.82, "mean_born_charges_e": {"Al": 2.63, "Ca": 2.37, "N": -2.12, "O": -1.81, "Si": 3.1}}, "run_times": ["r²SCAN+rVV10 relaxation, perturbation theory with a field and Allen–Feldman sums in our DFT code (98 atoms): 371 s on 16 vCPUs (AMD EPYC)."]}